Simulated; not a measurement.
{"formula": "C7H11O15S2Sc3", "space_group": "P-1", "property": "Bader charges", "method": {"name": "r²SCAN+rVV10, with Bader's analysis of the density", "program": "our DFT code", "known_error": "In our tests on over 100 crystals, our DFT code's and VASP's mean charges of an element differed by 0.01 e in the median, and by about 0.3 e at most, in perchlorates, where our DFT code's match a calculation with all the electrons."}, "notes": ["Sites are numbered by element in the order of the structure's list, and are given only where an element's atoms differ by 0.05 e or more.", "A Bader charge is not an oxidation state: in a salt it's usually smaller, and in an alloy it also counts how the atoms share the space.", "Our own script averages the atoms' charges, and gives any maximum of the density on a bond between two like atoms of a non-metal or metalloid to those atoms.", "The remaining notes are on the crystal's structure and ground state.", "The gap in r²SCAN+rVV10 is typically 20 to 30% too narrow, by our tests."], "structure": {"cell": {"a": 7.744, "b": 9.593, "c": 11.588, "alpha": 65.91, "beta": 81.16, "gamma": 85.2}, "sites": [["Sc", "2i", 0.0045, 0.1278, 0.3517], ["Sc", "2i", 0.0717, 0.4618, 0.88], ["Sc", "2i", 0.1494, 0.4552, 0.4102], ["H", "2i", 0.0549, 0.6989, 0.2204], ["H", "2i", 0.1091, 0.7281, 0.4599], ["H", "2i", 0.1993, 0.1315, 0.8344], ["H", "2i", 0.253, 0.9145, 0.4456], ["H", "2i", 0.2648, 0.6967, 0.7268], ["H", "2i", 0.2668, 0.4801, 0.0617], ["H", "2i", 0.3074, 0.2369, 0.3426], ["H", "2i", 0.297, 0.8565, 0.2173], ["H", "2i", 0.3141, 0.4006, 0.6252], ["H", "2i", 0.3851, 0.2652, 0.5866], ["H", "2i", 0.4947, 0.7116, 0.9141], ["C", "2i", 0.1318, 0.1171, 0.0744], ["C", "2i", 0.2367, 0.0052, 0.0302], ["C", "2i", 0.2578, 0.0305, 0.9018], ["C", "2i", 0.3116, 0.8751, 0.1175], ["C", "2i", 0.3549, 0.9267, 0.8611], ["C", "2i", 0.4019, 0.7704, 0.0749], ["C", "2i", 0.4259, 0.7945, 0.9466], ["O", "2i", 0.0462, 0.5909, 0.2446], ["O", "2i", 0.0487, 0.221, 0.9955], ["O", "2i", 0.0818, 0.6225, 0.4795], ["O", "2i", 0.1264, 0.9178, 0.4638], ["O", "2i", 0.133, 0.0979, 0.1887], ["O", "2i", 0.1407, 0.6761, 0.7422], ["O", "2i", 0.1551, 0.4795, 0.0341], ["O", "2i", 0.1865, 0.2678, 0.3603], ["O", "2i", 0.2102, 1.0037, 0.658], ["O", "2i", 0.3045, 0.3542, 0.5666], ["O", "2i", 0.3276, 0.378, 0.8169], ["O", "2i", 0.3937, 0.5713, 0.3098], ["O", "2i", 0.4638, 0.4824, 0.1366], ["O", "2i", 0.4632, 0.8289, 0.6819], ["O", "2i", 0.5006, 0.0975, 0.6342], ["S", "2i", 0.3867, 0.9655, 0.6962], ["S", "2i", 0.4868, 0.5977, 0.1827]], "relaxed_in": "r²SCAN+rVV10", "starting_structure": "a measured one from the Crystallography Open Database"}, "values": {"mean_charges_e": {"Sc": 2.19, "H": 0.49, "C": 0.2, "O": -1.34, "S": 3.4}, "charges_of_unlike_sites_e": {"H1": 0.58, "H2": 0.63, "H3": 0.11, "H4": 0.61, "H5": 0.61, "H6": 0.63, "H7": 0.63, "H8": 0.13, "H9": 0.63, "H10": 0.66, "H11": 0.16, "C1": 1.76, "C2": 0.01, "C3": 0.0, "C4": -0.01, "C5": -0.17, "C6": -0.18, "C7": 0.01, "O1": -1.28, "O2": -1.29, "O3": -1.32, "O4": -1.31, "O5": -1.29, "O6": -1.31, "O7": -1.32, "O8": -1.32, "O9": -1.42, "O10": -1.26, "O11": -1.43, "O12": -1.42, "O13": -1.4, "O14": -1.4, "O15": -1.4}, "mean_basin_volumes_Å3": {"Sc": 8.5, "H": 3.0, "C": 9.2, "O": 16.6, "S": 5.1}}, "ground_state": {"method": "r²SCAN+rVV10", "program": "our DFT code", "energy_above_hull_meV_per_atom": 108, "magnetic_order": "none"}, "run_times": {"this_property": ["Our DFT code, r²SCAN+rVV10 single point with Bader charges (76 atoms, 60 k-points): 82 s on 16 vCPUs (AMD EPYC)."]}}